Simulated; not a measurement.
{"formula": "MoS2", "space_group": "P-6m2", "property": "large polarons", "method": {"name": "r²SCAN+rVV10, by Fröhlich's model and Feynman's solution of it, from the band masses, the Born charges and the vibrations at Γ, with the response to a field in r²SCAN", "program": "dft", "known_error": "In our tests on six simple semiconductors and halides, the electrons' coupling lay within 20% of the value that follows from measurements in five (listed by Devreese, arXiv:cond-mat/0004497) and was half of it in CuCl (whose measured phonon we took from memory), and holes, edges of d or f bands and compounds of Pb, Bi or Po weren't tested."}, "notes": ["Masses are in electron masses, at the polar phonons' energy from each band edge, and α is the Fröhlich coupling. The model leaves out short-range forces, which can trap a carrier whatever its α.", "Here k is in the reciprocal vectors of the cell that is given.", "The remaining notes are on the crystal's structure and ground state.", "The gap in r²SCAN+rVV10 is typically 20 to 30% too narrow, by our tests."], "caution": "Some of these results are doubtful; see the notes after them.", "values": {"electron_frohlich_coupling": null, "electron_polaron_binding_meV": null, "electron_polaron_mass_m_e": null, "hole_frohlich_coupling": 0.01, "hole_polaron_binding_meV": 0.5, "hole_polaron_mass_m_e": 0.85, "mean_longitudinal_polar_phonon_meV": 49}, "structure": {"cell": {"a": 3.172, "c": 19.241}, "sites": [["Mo", "1a", 0, 0, 0], ["Mo", "2h", "1/3", "2/3", 0.3232], ["S", "2g", 0, 0, 0.2423], ["S", "2g", 0, 0, 0.404], ["S", "2h", "1/3", "2/3", 0.0809]], "relaxed_in": "r²SCAN+rVV10", "starting_structure": "a calculated one from the Alexandria database"}, "ground_state": {"method": "r²SCAN+rVV10", "program": "dft", "energy_above_hull_meV_per_atom": 8, "magnetic_order": "none"}, "notes_on_the_results": {"notes": ["ε∞ is 11.16 and ε₀ is 11.2, and 1/ε∞ − 1/ε₀, as a mean over directions, is 0.000660. The longitudinal polar modes that screen most lie between 48 and 58 meV.", "Electrons, at a point near k = (0.18, 0.18, 0): the conductivity mass is 0.69, and α uses ⟨√m⟩² = 0.69. Summed over the polar modes, α is 0.01, and with a mean phonon of 49 meV the length √(ħ/2mω) is 10.6 Å. The polaron is bound by 0.45 meV, and its mass is 0.69. None of these numbers for the electrons counts as a value, since in r²SCAN+rVV10 another valley at K, or a flat stretch of the band, lies within 0.05 eV of their edge, and the model leaves that out.", "Holes, at A: the conductivity mass is 0.85, and α uses ⟨√m⟩² = 0.85. Summed over the polar modes, α is 0.01, and with a mean phonon of 49 meV the length √(ħ/2mω) is 9.5 Å. The polaron is bound by 0.50 meV, and its mass is 0.85.", "The lowest vibration at Γ, at 5 cm⁻¹, is too near zero to tell whether the crystal would distort.", "In this method a strain lowers the structure's energy, so it is mechanically unstable, and these values are for it undistorted.", "With so narrow a calculated gap, ε∞ and a light band's mass can be far off, and the polarons' values with them.", "The remaining notes are on the crystal's structure and ground state.", "The crystal lies 8 meV per atom above another structure of this formula, a measured one (COD 1531960) in space group P6_3/mmc."]}, "run_times": {"this_property": ["r²SCAN+rVV10 finite-difference Γ-point phonons with their ground state (9 atoms, 162 k-points): 35 s on 16 vCPUs (Intel Xeon).", "r²SCAN DFPT permittivity and Born charges with their ground state (9 atoms, 162 k-points, further k-points of its own for the field's response): 11 s on 16 vCPUs (Intel Xeon).", "r²SCAN+rVV10 single point with band energies (9 atoms, 98 k-points, bands at 99 k-points): 9 s on 16 vCPUs (Intel Xeon).", "r²SCAN+rVV10 single point with band energies, 5 runs (9 atoms, 98 k-points): from 5 s (bands at 1 k-point) to 13 s (bands at 11 k-points) on 4 vCPUs (Intel Xeon), summing to 45 s.", "Together these used 18 vCPU-minutes."]}}